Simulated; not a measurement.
{"formula": "Li2CdZnF6", "space_group": "R3", "property": "orbital make-up of the electronic states", "method": {"name": "r²SCAN, with Löwdin's projections of the states", "program": "our DFT code", "known_error": "In our tests on 61 crystals, our DFT code and VASP agreed within 0.05 eV on a centre and 1 point on a share nine times in ten, but another choice of orbitals often changes a share by 10 to 60% of itself, and typically moves a centre by 0.1 eV, or by 0.3 for an early metal's d and 0.7 for a metal's p."}, "notes": ["Our DFT code projects the states on free atoms' orbitals, made orthogonal by Löwdin's method, and our own script averages over energy, so counts and shares are approximate.", "A shell's centre is the mean energy of the middle 80% of its filled states, over all its element's atoms, and its marks are the means around their 10% and 90% points. Its count includes its share of the bonds, so a formally empty shell has one too.", "What a shell has below the lowest energy that is counted, as in the 2s bands of N, O and F, is left out, so its count can be short.", "In our tests against measurement (in arXiv:1505.05245 and arXiv:2007.11150), r²SCAN put the d states of Zn and Cd 1.6 to 3.2 eV too high.", "Energies are from the valence-band top, and states are counted down to −12 eV, or −17 for Cd 4d and Zn 3d. A shell may have gaps between its marks, so its centre is a mean and needn't be a level. Weight in a distant band can pull a mark far out, and the centre too.", "The shares of the highest filled and the lowest empty state are means over any states that are degenerate with them. Those within 0.3 eV can differ, since a flatter band nearby can outweigh that state.", "The remaining notes are on the crystal's structure and ground state.", "The gap of a halide in r²SCAN is typically 25 to 35% too narrow, by our tests."], "caution": "Some of these results are doubtful; see the notes after them.", "values": {"filled_shells": {"Cd 4d": {"electrons_per_atom": 9.9, "centre_eV": -5.09, "lower_mark_eV": -5.6, "upper_mark_eV": -2.3}, "Zn 3d": {"electrons_per_atom": 10.0, "centre_eV": -2.59, "lower_mark_eV": -3.9, "upper_mark_eV": -0.4}, "F 2p": {"electrons_per_atom": 5.8, "centre_eV": -2.13, "lower_mark_eV": -4.2, "upper_mark_eV": -0.6}}, "shares_within_0.3_eV_of_the_valence_band_top_percent": {"F 2p": 63, "Zn 3d": 33, "Cd 4d": 3, "the rest": 1}, "shares_within_0.3_eV_of_the_conduction_band_bottom_percent": {"F 2p": 7, "the rest": 93}, "shares_of_the_highest_filled_state_percent": {"F 2p": 65, "Zn 3d": 30, "Cd 4d": 5, "the rest": 1}, "shares_of_the_lowest_empty_state_percent": {"F 2p": 5, "the rest": 95}}, "structure": {"cell": {"a": 5.211, "c": 14.018}, "sites": [["Li", "3a", 0, 0, 0], ["Li", "3a", 0, 0, 0.4955], ["Cd", "3a", 0, 0, 0.2126], ["Zn", "3a", 0, 0, 0.7046], ["F", "9b", 0.0081, 0.3231, 0.0995], ["F", "9b", 0.02, 0.6237, 0.2712]], "relaxed_in": "r²SCAN", "starting_structure": "a calculated one from the Alexandria database"}, "ground_state": {"method": "r²SCAN", "program": "our DFT code", "energy_above_hull_meV_per_atom": 31, "magnetic_order": "none"}, "notes_on_the_results": {"notes": ["The rest of the states lies in shells that aren't named, such as most elements' outer s, or in no orbital, as between the atoms. At the conduction-band bottom it is so large that the named shells are a poor description. Most metals' empty p shells aren't projected on, so their neighbours' counts and shares take in part of that weight."]}, "run_times": {"this_property": ["Our DFT code, r²SCAN single point with density of states (10 atoms, 6×6×6 k-mesh, 13×13×13 k-mesh for the density of states): 24 s on 16 vCPUs (Intel Xeon)."]}}